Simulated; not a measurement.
{"formula": "LaRuGe2Si", "space_group": "I4mm", "property": "relaxed structure and formation energy", "method": {"name": "r²SCAN", "program": "dft", "known_error": "On alloys and other crystals with few anions or none in our tests, it missed measured formation enthalpies by 0.05 eV per atom and volumes by 1.5% on average. Its competing phases and elements may have used any of our builds. Put on one zero, their energies agreed within 0.13 meV per atom in nine of ten, but about one magnetic run in fifty ended in another state."}, "notes": ["A learned potential took the relaxation's first steps, and DFT finished it. No distortion of lower symmetry was looked for, except any that an order of spins or orbitals brings, so the crystal may be unstable against one.", "The hull is built from a list of measured and predicted phases of these elements, in the same method. Most of those were relaxed by a learned potential and then loosely by DFT, which in a few left the potential's cell as it was.", "In our tests the cohesive energies of 22 transition metals missed by 0.4 eV per atom on average, and a compound carries its elements' errors in proportion.", "The states at the Fermi level are averaged over about 0.1 eV.", "Our list of phases has no other structure of this formula, so none was compared."], "structure": {"cell": {"a": 4.405, "c": 9.967}, "sites": [["La", "2a", 0, 0, 0], ["Ru", "2a", 0, 0, 0.3471], ["Ge", "4b", 0, 0.5, 0.2394], ["Si", "2a", 0, 0, 0.577]], "relaxed_in": "r²SCAN", "before_relaxation": {"source": "a calculated one from the Open Quantum Materials Database", "space_group": "I4mm", "cell": {"a": 4.411, "c": 10.063}, "sites": [["La", "2a", 0, 0, 0], ["Ru", "2a", 0, 0, 0.3463], ["Ge", "4b", 0, 0.5, 0.2376], ["Si", "2a", 0, 0, 0.5757]]}}, "values": {"formation_energy_eV_per_atom": -0.664, "energy_above_hull_meV_per_atom": 66, "cohesive_energy_eV_per_atom": 5.2, "band_gap_eV": 0.0, "states_at_fermi_level_per_eV_per_atom": 0.37, "unenhanced_sommerfeld_coefficient_mJ_per_K2_per_mol_of_atoms": 0.87, "density_g_per_cm3": 7.1, "volume_Å3_per_atom": 19.34, "magnetic_order": "none", "dimensions_of_bonding": 3, "is_polar": true, "nearest_neighbours_Å": {"Ru–Si": 2.29, "Ru–Ge": 2.45, "La–Si": 3.21}, "neighbours": {"La": "4 Si at 3.21 Å, 8 Ge (4 at 3.25 and 4 at 3.41 Å) and 5 Ru (1 at 3.46 and 4 at 3.47 Å)", "Ru": "1 Si at 2.29 Å, 4 Ge at 2.45 Å and 5 La (1 at 3.46 and 4 at 3.47 Å)", "Ge": "2 Ru at 2.45 Å (128° apart), 2 Si at 2.73 Å, 4 Ge at 3.12 Å and 4 La (2 at 3.25 and 2 at 3.41 Å)", "Si": "1 Ru at 2.29 Å, 4 Ge at 2.73 Å and 4 La at 3.21 Å"}, "lowest_mixture_of_other_formulas": [{"formula": "La6Ge11", "space_group": "P2_1/c", "share_of_atoms": 0.309, "formation_energy_eV_per_atom": -0.808, "structure_is_from": "the Materials Project"}, {"formula": "Ru2Si3", "space_group": "Pbcn", "share_of_atoms": 0.273, "formation_energy_eV_per_atom": -0.623, "structure_is_from": "the Materials Project"}, {"formula": "LaRuGe3", "space_group": "I4mm", "share_of_atoms": 0.273, "formation_energy_eV_per_atom": -0.658, "structure_is_from": "the Materials Project"}, {"formula": "LaRuGeSi", "space_group": "P2_1/m", "share_of_atoms": 0.145, "formation_energy_eV_per_atom": -0.905, "structure_is_from": "OQMD"}], "energy_above_that_mixture_meV_per_atom": 66}, "notes_on_the_results": {"notes": ["The formation energy is relative to double hcp La, hcp Ru, diamond Ge and diamond Si.", "No lower state came from starting with parallel or opposed spins."]}, "run_times": {"relaxation_and_ground_state": ["The learned potential PET-MAD, first guess at the structure, which DFT may not use (5 atoms): 13 s on 4 vCPUs (AMD EPYC).", "r²SCAN single point, 11 runs: from 6 s (5 atoms, 432 k-points, light settings) to 22 s (10 atoms, 216 k-points, spin-polarised, light settings) on 4 vCPUs (AMD EPYC), summing to 2.0 min.", "r²SCAN single point (10 atoms, 256 k-points, spin-polarised, light settings): 11 s on 16 vCPUs (AMD EPYC).", "r²SCAN relaxation (5 atoms, 400 k-points, 5 steps): 11 s on 4 vCPUs (AMD EPYC).", "r²SCAN single point with band energies (5 atoms, 512 k-points, bands at 199 k-points): 15 s on 4 vCPUs (AMD EPYC).", "Together these used 14 vCPU-minutes."]}}